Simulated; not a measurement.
{"formula": "Ti3Se4", "space_group": "P6_3/m", "property": "dilute substitutional solute", "of": {"solute": "Cu"}, "method": {"name": "r²SCAN supercell, relaxed in a fixed cell and corrected for its strain", "program": "dft", "known_error": "In pure non-magnetic metals, plain r²SCAN missed 22 measured heats of solution by 0.13 eV on average and up to 0.5, 32 changes of volume by 0.6 Å³ and up to 3.8, with transition metals' the worst, and 18 bindings with a vacancy by 0.07 eV and up to 0.2, and all three heats at saturation were 0.3 to 0.7 eV too high; no compound was checked; no magnet was checked in this functional."}, "notes": ["An element's sites are numbered in the order in which the structure lists them.", "The remaining notes are on the crystal's structure and ground state.", "Without a U, r²SCAN can turn an insulating sulfide or selenide with moments into a metal, as r²SCAN did GaV₄S₈ in our tests, though most such metals had no gap in HSE06 either."], "caution": "The crystal's structure or ground state is in some doubt; see the notes after the results.", "structure": {"cell": {"a": 9.889, "c": 3.606}, "sites": [["Ti", "6h", 0.4881, 0.1279, 0.25], ["Se", "2c", "1/3", "2/3", 0.25], ["Se", "6h", 0.3506, 0.3018, 0.25]], "relaxed_in": "r²SCAN", "starting_structure": "a calculated one from the Materials Project"}, "values": {"heat_of_solution_from_its_element_eV": null, "heat_of_solution_at_saturation_eV": null, "change_of_volume_Å3_per_solute_atom": null}, "ground_state": {"method": "r²SCAN", "program": "dft", "energy_above_hull_meV_per_atom": 0, "magnetic_order": "ferrimagnetic", "kind_of_order_is_decided_in_this_method": false}, "notes_on_the_results": {"notes": ["One atom of Cu took the place of one of Ti or Se in a ferrimagnetic supercell of 56 atoms that repeats every 9.9 Å, and the atoms were relaxed in the fixed cell. Each of seven unlike sites was calculated.", "With the Cu on Ti or Ti, a check fails. It changes the moments of atoms over 5.0 Å away by up to 0.6 μB, so the supercell has left the crystal's magnetic state. With the Cu on Ti, a check fails. It changes the moments of atoms over 5.2 Å away by up to 0.6 μB, so the supercell has left the crystal's magnetic state. With the Cu on Se1, a check fails. It changes the moments of atoms over 5.2 Å away by up to 0.7 μB, so the supercell has left the crystal's magnetic state. So the numbers below are only as calculated, and none counts as a value.", "Its heat of solution on Ti is 0.77 eV, counted from fcc Cu (space group Fm-3m). That is for the growth of the host that favours the solute most, with a chemical potential, counted from the element at 0 K, of −1.53 eV for Ti, in equilibrium with solid Ti₂Se₃ from OQMD. The heat would be 0.79 eV on Ti, 0.84 eV on Ti, 1.61 eV on Se1, 2.17 eV on Se2, 2.22 eV on Se2 and 2.26 eV on Se2, in the growth that favours each. So those differences needn't be site preferences. The Cu prefers the site of Ti to that of Se1 by 1.48 eV where the host is grown poorest in Ti, and the site of Se1 to that of Ti by 0.01 eV where it is poorest in Se. None of the compounds of Cu that were calculated would form first in that growth, so the heat at saturation is the same. The higher the heat at saturation, the less dissolves.", "With the Cu on Ti, relaxing moves the nearest atoms: 6 Se by between 0.02 Å inwards and 0.10 Å outwards. The Cu ends 0.60 Å off the site, and as nearest neighbours has 3 Se at 2.36 to 2.40 Å and 2 Ti at 2.81 Å. By the cell's stress and the host's bulk modulus, each atom of Cu would swell the crystal by 9.6 Å³, or 44% of a mean atom's volume. For the fixed cell's strain, 0.01 eV has been taken off its energy there. The Cu itself has next to no moment. The cell has a net moment of 1.68 μB.", "With the Cu on Se2 or Se2, a check fails. It changes the moments of atoms over 5.0 Å away by up to 0.6 μB, so the supercell has left the crystal's magnetic state. With the Cu on Se2, a check fails. It changes the moments of atoms over 5.2 Å away by up to 0.6 μB, so the supercell has left the crystal's magnetic state. That bears only on a much dearer site's figure.", "No site between the atoms was calculated. Each cell was relaxed again after the Cu had been pushed 0.3 Å off its place, so that no symmetry could hold it. That gained no more than 0.02 eV. A lower form may still have been missed. Zero-point motion and the entropy of vibrations are left out.", "The remaining notes are on the crystal's structure and ground state.", "Only some starts reach its moments, and DFT often gives such a metal moments that the real one lacks, so this one's may not be real.", "In its magnetic order, a distortion strains the crystal by up to 0.3% and shifts atoms by up to 0.02 Å, which is averaged out in the structure that is given."]}, "run_times": {"this_property": ["Choice of a supercell: 2 s on 16 vCPUs (AMD EPYC).", "r²SCAN single point, 25 runs (spin-polarised): from 45 s (14 atoms, 504 k-points) to 7.7 min (56 atoms, 126 k-points) on 16 vCPUs (AMD EPYC), summing to 76 min.", "r²SCAN relaxation in a fixed cell, 21 runs (56 atoms, 16 k-points, spin-polarised): from 1.9 min (4 steps) to 4.5 min (6 steps) on 16 vCPUs (AMD EPYC), summing to 61 min.", "Together these used 36 vCPU-hours.", "Its runs, timed or not, include those on the perfect crystal, but not any shared ones behind its elements' energies and its competing phases."]}}